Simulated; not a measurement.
{"formula": "La2IrPt", "space_group": "Amm2", "property": "optical response and colour of a metal", "method": {"name": "r²SCAN", "program": "dft", "known_error": "In our tests on 21 metals, its reflectance near 633 nm missed the measured one by 4 percentage points in the median, but by 19 to 28 in copper, TiN and AuAl₂, and in an earlier test by 38 in VN."}, "notes": ["The spectrum is that of independent particles, without local fields or spin–orbit coupling. The free electrons' damping isn't calculated, but taken as 0.1 eV. The transitions between bands are smeared by 0.1 eV, and their lifetimes, which would smooth peaks and dips, are left out.", "A reflectance is a flat surface's at normal incidence, and the colour is that of its mirror reflection in daylight. They and ε are means over polarisations. The film is free-standing and has that mean ε, and the sunlight is AM1.5G. The sphere is far smaller than the wavelength, and a value for a range is a mean over photon energy.", "r²SCAN misplaces the f levels of La, so the transitions from or to them are unreliable.", "The lowest plasmon is taken as the first energy at which ε₁ rises through zero with an ε₂ under 2, or under 5 if that zero is sharp. The strongest peak of energy loss can lie far higher. Over 8 eV ε₁ often grazes zero, so the plasmon can be many eV wide, and another zero could have counted. Its energy hasn't been tested against measurement."], "values": {"unscreened_plasma_energy_of_free_electrons_eV": 4.66, "least_unscreened_plasma_energy_over_polarisations_eV": 4.14, "polarisation_of_plasmon_and_onset": "along a", "lowest_plasmon_eV": 11.07, "interband_onset_eV": null, "reflectance_percent": {"450 nm": 55, "550 nm": 55, "633 nm": 55, "650 nm": 55}, "permittivity_at_633_nm": {"ε1": 5.0, "ε2": 26}, "interband_ε2": {"0.5 eV": 19, "0.75 eV": 12, "1 eV": 11, "1.25 eV": 16, "1.5 eV": 24, "2 eV": 25, "3 eV": 16, "5 eV": 8.8}, "colour_CIELAB": {"L*": 79, "a*": 0, "b*": 0, "C*": 0}, "sunlight_absorbed_by_an_opaque_piece_percent": 45, "daylight_through_a_10_nm_film_percent": 19, "width_of_hyperbolic_range_eV": 0.0, "absorption_of_a_small_sphere_in_water_um2_per_um3": {"400 to 700 nm": 12, "700 to 1350 nm": 5.0}, "mean_interband_ε2_from_800_to_2500_nm": 15}, "structure": {"cell": {"a": 4.369, "b": 4.022, "c": 11.186}, "sites": [["La", "2a", 0, 0, 0], ["La", "2b", 0.5, 0, 0.2765], ["Ir", "2a", 0, 0, 0.7335], ["Pt", "2b", 0.5, 0, 0.5534]], "relaxed_in": "r²SCAN", "starting_structure": "a calculated one from the Alexandria database"}, "ground_state": {"method": "r²SCAN", "program": "dft", "energy_above_hull_meV_per_atom": 19, "magnetic_order": "none"}, "notes_on_the_results": {"notes": ["The free electrons' plasma energy is 4.66 eV (5.0 along a, 4.8 along b and 4.1 along c). The plasmon is given for light polarised along a, where the crystal conducts best. That polarisation's ε₁ first rises through zero at 0.92 eV, but with an ε₂ of 14 that is too damped to count as a plasmon. The lowest zero that is sharp, or has little loss, is the plasmon at 11.07 eV.", "Up to 8 eV, the mean ε₂ of the transitions between bands has a local peak of 26 at 1.7 eV. For light polarised along a, the ε₂ of the transitions between bands is already over 1 at 0.3 eV, the lowest energy that is looked at, so no onset is given. A clear window, in which it stays under 1 just above the plasmon, is looked for only where the plasmon lies under 5 eV.", "At 633 nm, by axis, ε is −2.3 + 29i along a, 5.1 + 22i along b and 12 + 25i along c. Depending on the polarisation, it reflects 61% along a, 52% along b and 53% along c, a contrast of 9 points.", "Between 0.5 and 5 eV, a small sphere of it in water absorbs with its most prominent peak at 0.96 eV, where its cross-section for each volume is 7.6 μm² per μm³ and ε is −3.5 + 11i for the polarisation that absorbs most. By 5 eV that cross-section has risen further, to 60. The sphere's plasmon needs ε₁ near −3.5 and a small ε₂.", "From 1.86 eV to 3.67 eV, ε₁ is negative for one polarisation and positive for another, and that is the widest of several such stretches. But to count as hyperbolic it has to be larger in size than ε₂ in both, and no such range is 0.05 eV wide. Within that stretch it comes nearest at 3.24 eV, where ε is −4.2 + 13i along a, 3.1 + 14i along b and −4.9 + 14i along c.", "The remaining notes are on the crystal's structure and ground state.", "The crystal lies 19 meV per atom above another structure of this formula, one built by analogy with a form of IrPtSn₂, in space group P-3m1."]}, "run_times": {"this_property": ["r²SCAN single point with independent-particle optics (4 atoms, 576 k-points, 93 bands, k·p interpolation between the k-points): 90 s on 4 vCPUs (AMD EPYC)."]}}